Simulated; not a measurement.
{"formula": "Cs2Rb2OCl2", "space_group": "I4/mmm", "property": "spin–orbit splittings at the band edges", "method": {"name": "r²SCAN with spin–orbit coupling", "program": "dft", "known_error": "In our tests on 11 semiconductors with no atom heavier than tellurium, r²SCAN's split-off energies were typically 5% under the measured ones (in Carrier and Wei, arXiv:cond-mat/0403409), while its gaps are usually too narrow, and its spin splittings have had only one test against measurement (Sakano et al., arXiv:1205.3005)."}, "notes": ["The bands, and so the gap, were made self-consistent with spin–orbit coupling, with no atom moved.", "The crystal has an inversion, which with time reversal keeps every level twofold, so no band's spins are split.", "The remaining notes are on the crystal's structure and ground state.", "The gap in r²SCAN+rVV10 is typically 20 to 30% too narrow, by our tests."], "structure": {"cell": {"a": 5.366, "c": 17.132}, "sites": [["Cs", "4e", 0, 0, 0.1591], ["Rb", "4c", 0, 0.5, 0], ["O", "2a", 0, 0, 0], ["Cl", "4e", 0, 0, 0.3693]], "relaxed_in": "r²SCAN+rVV10", "starting_structure": "a calculated one, made by putting other elements into a structure from the Materials Project or the Crystallography Open Database and relaxing it with the learned potential PET-OMat"}, "values": {"r²SCAN_gap_without_the_coupling_eV": 1.3, "r²SCAN_gap_with_the_coupling_eV": 1.3, "valence_top_at": "Γ", "conduction_bottom_at": "Γ", "valence_spin_splitting_meV": 0, "valence_spin_splitting_coefficient_α_eV_Å": 0, "conduction_spin_splitting_meV": 0, "conduction_spin_splitting_coefficient_α_eV_Å": 0}, "ground_state": {"method": "r²SCAN+rVV10", "program": "dft", "energy_above_hull_meV_per_atom": 28, "magnetic_order": "none"}, "notes_on_the_results": {"notes": ["Without the coupling, neither edge is a threefold level that lies clear of the other bands, so no split-off energy is given.", "The remaining notes are on the crystal's structure and ground state.", "Another structure of this formula, one from our own calculations in space group Pbam, lies 19 meV per atom below the crystal."]}, "run_times": {"this_property": ["r²SCAN single point, 2 runs (7 atoms): 8 s (36 k-points) and 12 s (147 k-points) on 4 vCPUs (Intel Xeon).", "r²SCAN single point with band energies, 6 runs (7 atoms, 36 k-points): from 6 s (bands at 6 k-points) to 17 s (bands at 49 k-points) on 4 vCPUs (Intel Xeon), summing to 58 s.", "r²SCAN+SOC single point with band energies (7 atoms, 36 k-points, with a search for the band edges over many further k-points): 9 s on 16 vCPUs (Intel Xeon).", "Together these used 7.6 vCPU-minutes."]}}